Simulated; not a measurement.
{"formula": "Fe2Rh5Ge", "space_group": "Pbam", "property": "magnetocrystalline anisotropy and orbital moments", "method": {"name": "r²SCAN with spin–orbit coupling, in the projected form, by second variation, summed by tetrahedra, without the spins' canting", "program": "dft", "known_error": "On 20 ferromagnetic metals in our tests, given their measured structures and orders, it had the measured easy direction for 16 and the anisotropy constant within a factor of two for 10, but another order can reverse its sign. r²SCAN has no unique form for spins that can tilt. On 60 random magnets with small cells, in the DFT code but with smearing, older PAW data and coarser k-meshes, the spin–orbit part in its multicollinear form, which we trust less, differed from the projected form's by a median of 21%, and had the other sign for 6."}, "notes": ["The anisotropy field is 2K/M, the magnetic hardness is √(K/μ₀M²), and the bound on the energy product is for a coercivity as large as that field.", "The anisotropy is for 0 K, and includes the dipolar energy. We haven't tested the orbital moments against measurements.", "An element's sites are numbered as they come in the structure.", "The remaining notes are on the crystal's structure and ground state.", "r²SCAN can give a metal moments that are too large, or that the real one lacks, and can choose the wrong order."], "caution": "The crystal's structure or ground state is in some doubt; see the notes after the results.", "values": {"anisotropy_constant_MJ_per_m3": 0.17, "anisotropy_energy_meV_per_magnetic_atom": 0.059, "easy_axis": "a", "hard_axis": "b", "direction_is_clear_of_the_k_point_error": true, "anisotropy_field_T": 0.41, "magnetic_hardness_parameter": 0.44, "bound_on_the_energy_product_kJ_per_m3": 215, "spin_magnetisation_T": 1.07, "orbital_moments_μB": {"spins along a": {"Fe": 0.061, "Rh1": 0.041, "Rh2": 0.023, "Rh3": 0.05}, "spins along c": {"Fe": 0.063, "Rh1": 0.038, "Rh2": 0.033, "Rh3": 0.036}}}, "structure": {"cell": {"a": 5.255, "b": 10.152, "c": 4.081}, "sites": [["Fe", "4g", 0.1571, 0.1375, 0], ["Rh", "2b", 0, 0, 0.5], ["Rh", "4g", 0.1735, 0.3904, 0], ["Rh", "4h", 0.1191, 0.735, 0.5], ["Ge", "2d", 0, 0.5, 0.5]], "relaxed_in": "r²SCAN", "starting_structure": "a calculated one from the Alexandria database"}, "ground_state": {"method": "r²SCAN", "program": "dft", "energy_above_hull_meV_per_atom": 0, "magnetic_order": "ferromagnetic"}, "notes_on_the_results": {"notes": ["Spin–orbit coupling is added to the collinear state by second variation. In r²SCAN the spin moments within atomic spheres are Fe 3.44, Rh1 0.77, Rh2 0.61, Rh3 0.74, Ge −0.04 μB. The magnetic atoms are taken to be those of Fe.", "The easiest direction is a. Spins along c cost 0.059 meV per magnetic atom more, and along b, the hardest, 0.210. The barrier between the first two is K = 0.174 MJ/m³, to within about 0.051 from the k-points and how they are summed.", "In meV per magnetic atom, the energy along c less that along a is made of +0.0297 from spin–orbit coupling in second variation with smearing, +0.0321 from removing the smearing and −0.0026 from the dipolar fields between the atoms (without a sample's shape). Half the change in each element's spin–orbit energy is Fe −0.0073, Rh +0.0125, Ge +0.0050. That splits what two elements cause together equally between them, and would add up to the first part if second order were exact. Here the shares add up to +0.0102, which is far from it, so they are at best a rough guide to which element causes the anisotropy.", "Orbital moments are means over a site's atoms, projected on orthogonalised (Löwdin) atomic orbitals, in second variation, and positive where parallel to the atom's spin.", "The dipolar part is summed over the spin density of the run without spin–orbit coupling. It leaves out each atom's field on itself, taking an atom to be all the points that lie nearest to it.", "In its projected form, r²SCAN sees the spin density only along the direction that is being tested, so a tilt of the spins away from that direction has no exchange field. Symmetry lets the spins cant when they lie along some of these directions. The projected form leaves out the energy of that canting, which can exceed the whole anisotropy, and reverse its sign.", "The finest k-mesh has 1,728 points. The directions' energies are summed on it by tetrahedra, which have no smearing but converge more slowly with the k-mesh. The density, the spin and orbital moments and the elements' shares have a Gaussian smearing of 0.1 eV. The PAW data and the cutoff, of 561 eV, are the defaults of the DFT code.", "The remaining notes are on the crystal's structure and ground state.", "The ground state leaves out spin–orbit coupling, which is strong on Rh, and can change or remove the moments, and with them the order and any gap."]}, "run_times": {"this_property": ["r²SCAN single point (16 atoms, 216 k-points, spin-polarised): 29 s on 8 vCPUs (Intel Xeon).", "NumPy and SciPy, dipolar sum over the spin density: 5 s on 8 vCPUs (Intel Xeon).", "r²SCAN single point with force-theorem magnetic anisotropy, continued from the converged state (16 atoms, 216 k-points, 1,728-point k-mesh for the non-self-consistent bands, spin-polarised): 5.3 min on 8 vCPUs (Intel Xeon).", "Together these used 47 vCPU-minutes."]}}